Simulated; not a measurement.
{"title": "AsH₂C(CH₃)₃(g) → AsHC(CH₃)₃* + H*, at neighbouring atoms of two dimers in one row (bare Ge and bare Ge) on Si(001)-2×1", "sort": "dissociative adsorption", "process": "epitaxy on Si from the vapour, or its doping, pretreatment or contamination", "equation": "AsH₂C(CH₃)₃(g) → AsHC(CH₃)₃* + H*", "surface": "Si(001)-2×1: rows of dimers, eight to a cell. It is clean. The site is neighbouring atoms of two dimers in one row (Ge and Ge), which are bare. In the equation, * marks a group on the surface.", "molecules": ["tert-butylarsine"], "series": [{"series": "dissociative adsorption, as the reaction changes (crystal: Si; face: (001)-2×1; cover of the other sites: none; at neighbouring atoms of two dimers in one row (bare Ge and bare Ge))", "what_changes": "the reaction", "here": "AsH₂C(CH₃)₃(g) → AsHC(CH₃)₃* + H*"}, {"series": "dissociative adsorption, as the site's atoms change (reaction: AsH₂C(CH₃)₃(g) → AsHC(CH₃)₃* + H*; crystal: Si; face: (001)-2×1; cover of the other sites: none; site: neighbouring atoms of two dimers in one row)", "what_changes": "the site's atoms", "here": "at neighbouring atoms of two dimers in one row (bare Ge and bare Ge)"}, {"series": "dissociative adsorption, as the site changes (reaction: AsH₂C(CH₃)₃(g) → AsHC(CH₃)₃* + H*; crystal: Si; face: (001)-2×1; cover of the other sites: none; site's atoms: Ge and Ge)", "what_changes": "the site", "here": "at neighbouring atoms of two dimers in one row (bare Ge and bare Ge)"}], "method": {"slab": "The slab has 7 atomic layers, and was built at the bulk's r²SCAN+rVV10 lattice constants. Its lowest two layers are held, as is the underside's ending of H. The top's reconstruction and cover were chosen, and weren't tested against others. For this record DFT relaxed all but the 64 held atoms of the slab's 144 (Ge₂Si₁₁₀H₃₂), in a periodic cell of 15.37 by 15.37 Å at 90° (2.36 nm²) that is 27.5 Å high.", "dft": "Plane-wave PAW DFT in our DFT code, with a cutoff of 510 eV (around which the plane waves fade out), the single k-point (0.25, 0.25), Gaussian smearing of 0.02 eV and a dipole correction. Each gas is one molecule in a box, at the same cutoff. Structures were converged on r²SCAN+rVV10's own forces, to 0.03 eV/Å unless a doubt says otherwise, by our optimiser, in which a learned potential only chooses the next point. Each energy is then a single point with a search for lower electronic states, magnetic ones included. The values in HSE06-D3(BJ), rev-vdW-DF2 and RPBE are such single points on r²SCAN+rVV10's structures, and not those methods' own minima or saddles. RPBE has no dispersion term, so can put a state that dispersion binds, as it does a large adsorbed molecule, far too high.", "search": "Paths were searched with the potential PET-MAD (PET-MAD-S 1.6, learned from r²SCAN without spin), with D3(BJ) added. From 2 choices of reacting atoms it relaxed 112 poses with the bonds half made, tried to climb from 16 of them to saddles, and drove the bonds from 10 other starts, and found 24 paths, repeats included. 6 of the lowest paths were then tried in DFT. The record gives one that runs downhill from the gas if there is one, and otherwise the lowest, preferring those without side reactions. Each saddle has a negative curvature in DFT, and was followed down on both sides. A lower path, or another reaction altogether, may exist. Any barrier between the gas and the path's start wasn't searched for in DFT.", "zero_point_terms": "They are harmonic, from the vibrations of 11 atoms at and around the reacting bonds, with all the others held. Each is for r²SCAN+rVV10's own states, and needn't suit a method whose value is between others. None is given for a value whose free molecule isn't wholly among those atoms.", "warnings": "The optimiser's points go through the program's interface for dynamics, which can warn of a trajectory's energy whenever the search jumps to an unrelated structure. A real change of electronic state at a given structure shows against its single point, and is then listed as a doubt."}, "known_errors": ["This sort of step missed our check against measurements. Against 3 measured activation energies of hydrides' and HCl's sticking on Si(001) and Ge(001), with zero-point terms added and the lowest of our mechanisms for each, r²SCAN+rVV10 was off by 0.33 eV on average (98% of their mean size), and too low in each. On the same structures the error was 0.26 eV (77%) in HSE06-D3(BJ), 0.21 eV (62%) in rev-vdW-DF2, 0.19 eV (57%) in RPBE. An apparent activation energy of sticking is only a rough measure of the saddle's energy from the gas.", "In 94 random steps of this kind, a second search with two to four times the tries found a path more than 0.1 eV lower, or one with no barrier, in 6, where barriers averaged 1.0 eV. Six slower ones hadn't ended, and neither search can find a mechanism that wasn't among its routes.", "On our structures, mostly of non-metals, VASP's single points repeated 133 of r²SCAN+rVV10's barriers to 0.008 eV on average (1% of their mean size), and 159 reaction energies to 0.012 eV (1%). A finer k-mesh moved such values by under 0.01 eV on average (under 1%), and by 0.17 eV at most.", "Energies are electronic ones, extrapolated to no smearing, with no zero-point, thermal or entropy terms and no spin–orbit coupling. They hold for this slab and coverage, and the slab's size wasn't varied for this case."], "doubts": ["Some of these results are doubtful; see the notes after them."], "reacting_bonds": {"site_and_mechanism": "AsHC(CH₃)₃ goes to a surface Ge atom and H to the other", "bonds_to_form": ["As145–Ge11", "H159–Ge15"], "bonds_to_break": ["As145–H159"]}, "outcome": "One saddle was found on the path.", "values": [{"quantity": "barrier", "definition": "The energy of the saddle less that of the path's start.", "eV": {"r²SCAN+rVV10": 0.48, "HSE06-D3(BJ)": 0.62, "rev-vdW-DF2": 0.5, "RPBE": 0.49}, "agreement": "The slab's 3 methods with dispersion span 0.14 eV, or 29% of r²SCAN+rVV10's value.", "zero_point_term_to_add_eV": {"r²SCAN+rVV10": -0.1}}, {"quantity": "saddle's energy from the gas", "definition": "The energy of the saddle less that of the reactants apart. It's negative where the saddle lies below the gas's level.", "eV": {"r²SCAN+rVV10": -0.85, "HSE06-D3(BJ)": -0.96, "rev-vdW-DF2": -0.65, "RPBE": 0.09}, "agreement": "The slab's 3 methods with dispersion agree on the sign, and span 0.31 eV, or 36% of r²SCAN+rVV10's value. RPBE, without dispersion, has the opposite sign to r²SCAN+rVV10."}, {"quantity": "reverse barrier", "definition": "The energy of the saddle less that of the path's end.", "eV": {"r²SCAN+rVV10": 0.99, "HSE06-D3(BJ)": 0.98, "rev-vdW-DF2": 0.7, "RPBE": 0.65}, "agreement": "The slab's 3 methods with dispersion span 0.29 eV, or 29% of r²SCAN+rVV10's value.", "zero_point_term_to_add_eV": {"r²SCAN+rVV10": -0.09}}, {"quantity": "adsorption energy", "definition": "The energy of the path's start less that of the reactants apart. It's negative where the gas binds. In that state Ge11–As145 formed already, though none of the step's bonds has parted. Only places near the reacting sites were searched.", "eV": {"r²SCAN+rVV10": -1.33, "HSE06-D3(BJ)": -1.58, "rev-vdW-DF2": -1.15, "RPBE": -0.39}, "agreement": "The slab's 3 methods with dispersion agree on the sign, and span 0.43 eV, or 32% of r²SCAN+rVV10's value. RPBE, without dispersion, has the same sign as r²SCAN+rVV10."}, {"quantity": "reaction energy", "definition": "The energy of the path's end less that of the reactants apart. It's negative where the step releases energy. The product is the minimum in which this path ends, relaxed again from a start with unpaired spins, and may not be the lowest.", "eV": {"r²SCAN+rVV10": -1.84, "HSE06-D3(BJ)": -1.94, "rev-vdW-DF2": -1.35, "RPBE": -0.55}, "agreement": "The slab's 3 methods with dispersion agree on the sign, and span 0.59 eV, or 32% of r²SCAN+rVV10's value. RPBE, without dispersion, has the same sign as r²SCAN+rVV10."}], "rate_constants": {"about": "log₁₀ of rates in s⁻¹ over one saddle at one site, by harmonic transition-state theory. Each takes its method's energies, and r²SCAN+rVV10's quantum vibrations of the atoms that the zero-point terms cover, with those under 50 cm⁻¹ raised to that. The spread is that of the methods with dispersion. It isn't the whole error, since tunnelling, other paths, anharmonic motion and the other atoms' entropy are left out. None is given where a barrier is too low for the theory, or from a molecule that the method binds by under 3kT. They haven't been checked against measurements, and aren't rates of growth or etching.", "tables": [{"of": "From the path's start over the saddle. The molecule can desorb instead, so this doesn't rank gases by how readily they react.", "rates": [{"celsius": 400, "log10_per_second": {"r²SCAN+rVV10": 9.7, "HSE06-D3(BJ)": 8.7, "rev-vdW-DF2": 9.6, "RPBE": 9.6}, "spread_in_decades": 1.0}, {"celsius": 600, "log10_per_second": {"r²SCAN+rVV10": 10.4, "HSE06-D3(BJ)": 9.6, "rev-vdW-DF2": 10.3, "RPBE": 10.4}, "spread_in_decades": 0.8}, {"celsius": 800, "log10_per_second": {"r²SCAN+rVV10": 10.8, "HSE06-D3(BJ)": 10.2, "rev-vdW-DF2": 10.8, "RPBE": 10.8}, "spread_in_decades": 0.6}, {"celsius": 1000, "log10_per_second": {"r²SCAN+rVV10": 11.1, "HSE06-D3(BJ)": 10.6, "rev-vdW-DF2": 11.1, "RPBE": 11.1}, "spread_in_decades": 0.5}]}, {"of": "Backwards from the path's end over the saddle.", "rates": [{"celsius": 400, "log10_per_second": {"r²SCAN+rVV10": 6.2, "HSE06-D3(BJ)": 6.2, "rev-vdW-DF2": 8.3, "RPBE": 8.7}, "spread_in_decades": 2.1}, {"celsius": 600, "log10_per_second": {"r²SCAN+rVV10": 7.8, "HSE06-D3(BJ)": 7.8, "rev-vdW-DF2": 9.4, "RPBE": 9.7}, "spread_in_decades": 1.6}, {"celsius": 800, "log10_per_second": {"r²SCAN+rVV10": 8.8, "HSE06-D3(BJ)": 8.8, "rev-vdW-DF2": 10.1, "RPBE": 10.4}, "spread_in_decades": 1.3}, {"celsius": 1000, "log10_per_second": {"r²SCAN+rVV10": 9.5, "HSE06-D3(BJ)": 9.5, "rev-vdW-DF2": 10.6, "RPBE": 10.8}, "spread_in_decades": 1.1}]}]}, "notes": ["The first path began above the adsorbed complex, and had its top at -0.74 eV from the reactants apart in r²SCAN+rVV10. So the potential also drove the step's bonds from that complex, and DFT tried the lowest of those paths. This record gives the second path. The first's last energy is -1.87 eV.", "HSE06-D3(BJ)'s values are less sure, since the program warned of the surface before the step, the path's start, the saddle and the path's end (dispersion reference change)."], "states": {"about": "All of these are r²SCAN+rVV10's, unless a key names another method. An atom's number is its place in the cell, and a bonded neighbour is any atom within about 1.3 times the sum of the covalent radii, which at a saddle can be a mere contact. Energies count from the surface before the step, with any arriving gas far away. An imaginary wavenumber is from DFT's curvature along a direction that the optimiser's model gave, so its size is a lower limit. Stiff vibrations are the harmonic ones above 1300 cm⁻¹, of the atoms around the reacting bonds alone. Bader's charges are left out where their basins were doubtful, and on a slab with covalent bonds between like atoms, where their signs can mislead. Löwdin's are on another scale, and are too positive by the electrons that their orbitals miss, as their mean shows. Atoms' moments are Hirshfeld's. A slab's gap and edges are those of the whole thin slab at its k-points, surface states and underside included, so they aren't the material's own. Those points omit Γ, so they can overstate even the slab's gap, and serve only to compare states. Where a molecule has no bound empty level, its LUMO is a state of its box. The dipole is the whole cell's, and is positive where its positive end is on top.", "in_order": [{"state": "the surface before the step", "is": "a minimum", "bonded_neighbours_Å": {"Ge11": "Si27 2.38, Si23 2.38, Si12 2.41", "Ge15": "Si16 2.45, Si27 2.46, Si31 2.46"}, "loewdin_charges_e": {"Ge11": 0.17, "Ge15": -0.16, "mean of all atoms": 0.04}, "gap_eV": {"r²SCAN+rVV10": 0.61, "HSE06-D3(BJ)": 0.99}, "band_edges_from_the_vacuum_eV": {"r²SCAN+rVV10": {"highest_filled": -5.33, "lowest_empty": -4.73}, "HSE06-D3(BJ)": {"highest_filled": -5.49, "lowest_empty": -4.51}}, "dipole_e_Å": -0.3}, {"state": "the arriving gas", "is": "a molecule of AsC₄H₁₁", "lengths_Å": {"As145–H159": 1.52}, "stiff_vibrations_per_cm": [2159, 2173], "bonded_neighbours_Å": {"As145": "H160 1.52, H159 1.52, C146 2.01", "H159": "As145 1.52"}, "loewdin_charges_e": {"As145": 0.2, "H159": 0.0, "mean of all atoms": 0.03}, "homo_lumo_gap_eV": {"r²SCAN+rVV10": 5.76, "HSE06-D3(BJ)": 5.99}}, {"state": "the path's start", "is": "a minimum", "energy_eV": -1.33, "lengths_Å": {"As145–Ge11": 2.5, "H159–Ge15": 3.4, "As145–H159": 1.5}, "stiff_vibrations_per_cm": [2177, 2244], "bonded_neighbours_Å": {"Ge11": "Si23 2.40, Si27 2.41, Si12 2.50, As145 2.50", "Ge15": "Si16 2.43, Si31 2.45, Si27 2.46", "As145": "H159 1.50, H160 1.51, C146 1.99, Ge11 2.50", "H159": "As145 1.50"}, "loewdin_charges_e": {"Ge11": 0.01, "Ge15": -0.24, "As145": 0.52, "H159": 0.04, "mean of all atoms": 0.04}, "gap_eV": {"r²SCAN+rVV10": 0.6, "HSE06-D3(BJ)": 0.98}, "dipole_e_Å": 0.52}, {"state": "the saddle", "is": "a saddle", "energy_eV": -0.85, "lengths_Å": {"As145–Ge11": 2.44, "H159–Ge15": 1.86, "As145–H159": 1.81}, "angles_deg": {"H159–As145–Ge11": 96, "As145–H159–Ge15": 140}, "imaginary_wavenumber_per_cm": 671, "stiff_vibrations_per_cm": [2150], "bonded_neighbours_Å": {"Ge11": "Si23 2.41, Si27 2.41, Si12 2.50, As145 2.44", "Ge15": "H159 1.86, Si16 2.42, Si31 2.43, Si27 2.44", "As145": "H160 1.52, H159 1.81, C146 2.01, Ge11 2.44", "H159": "As145 1.81, Ge15 1.86"}, "loewdin_charges_e": {"Ge11": -0.02, "Ge15": -0.15, "As145": 0.35, "H159": 0.04, "mean of all atoms": 0.04}, "gap_eV": {"r²SCAN+rVV10": 0.58, "HSE06-D3(BJ)": 0.94}, "dipole_e_Å": 0.35}, {"state": "the path's end", "is": "a minimum", "energy_eV": -1.84, "lengths_Å": {"As145–Ge11": 2.44, "H159–Ge15": 1.53, "As145–H159": 3.36}, "stiff_vibrations_per_cm": [2085, 2111], "bonded_neighbours_Å": {"Ge11": "Si27 2.40, Si23 2.41, Si12 2.46, As145 2.44", "Ge15": "H159 1.53, Si31 2.39, Si27 2.40, Si16 2.44", "As145": "H160 1.53, C146 2.01, Ge11 2.44", "H159": "Ge15 1.53"}, "loewdin_charges_e": {"Ge11": -0.02, "Ge15": 0.05, "As145": 0.18, "H159": 0.0, "mean of all atoms": 0.04}, "moments_muB": {"cell": 0.0, "Si16": -0.57, "Si12": 0.56}, "gap_eV": {"r²SCAN+rVV10": 0.56, "HSE06-D3(BJ)": 0.93}, "dipole_e_Å": 0.03}]}, "structures": {"about": "Positions in Å of the reacting groups and the atoms that hold them, with the vacuum along +z. The slab is periodic in its plane, so two bonded atoms may be printed a cell apart. The minima and saddles are r²SCAN+rVV10's.", "the path's start": "Ge11 8.51 7.69 14.83; Si12 10.95 7.69 15.36; Ge15 8.27 11.53 15.36; Si16 10.55 11.52 14.54; Si23 7.80 5.65 13.77; Si27 7.81 9.72 13.76; Si31 7.78 13.35 13.80; As145 7.19 7.96 16.94; C146 6.81 6.61 18.35; C147 5.85 5.59 17.75; H148 6.28 5.08 16.89; H149 4.90 6.06 17.46; H150 5.63 4.83 18.51; C151 6.17 7.35 19.52; H152 5.92 6.63 20.29; H153 5.25 7.86 19.22; H154 6.85 8.09 19.95; C155 8.14 5.97 18.74; H156 8.85 6.70 19.12; H157 8.59 5.44 17.90; H158 7.96 5.24 19.54; H159 7.70 9.14 17.72; H160 5.81 8.46 16.59", "the saddle": "Ge11 8.48 7.71 14.92; Si12 10.94 7.71 15.34; Ge15 8.30 11.47 15.20; Si16 10.63 11.50 14.53; Si23 7.79 5.68 13.82; Si27 7.83 9.65 13.65; Si31 7.75 13.39 13.81; As145 7.35 8.62 16.89; C146 7.15 7.46 18.52; C147 6.42 6.20 18.10; H148 6.98 5.63 17.36; H149 5.43 6.42 17.68; H150 6.28 5.56 18.97; C151 6.34 8.26 19.54; H152 6.21 7.65 20.44; H153 5.35 8.51 19.15; H154 6.85 9.18 19.83; C155 8.55 7.15 19.03; H156 9.09 8.05 19.32; H157 9.14 6.61 18.29; H158 8.47 6.51 19.92; H159 7.80 10.34 16.59; H160 5.91 8.66 16.41", "the path's end": "Ge11 8.31 7.67 15.08; Si12 10.77 7.70 14.97; Ge15 8.42 11.53 15.02; Si16 10.85 11.56 14.94; Si23 7.79 5.68 13.82; Si27 7.79 9.60 13.75; Si31 7.78 13.44 13.73; As145 7.48 8.36 17.27; C146 6.97 6.68 18.26; C147 5.97 5.83 17.49; H148 6.36 5.50 16.53; H149 5.03 6.37 17.32; H150 5.73 4.92 18.07; C151 6.34 7.18 19.56; H152 6.05 6.32 20.18; H153 5.43 7.76 19.37; H154 7.03 7.79 20.14; C155 8.25 5.91 18.55; H156 8.98 6.53 19.09; H157 8.72 5.55 17.64; H158 8.03 5.04 19.17; H159 7.85 11.59 16.44; H160 6.09 8.62 16.69"}, "notes_on_the_results": {"doubts": ["A further relaxation, which began with an unpaired electron on each lone dangling bond, lowered the path's end by 0.17 eV in r²SCAN+rVV10, and the values use that form. The way to it wasn't calculated, and any other state with two such bonds may be too high by about as much."]}, "run_times": ["relaxations with the learned potential PET-MAD and D3(BJ) (144 atoms): 35 s on 8 vCPUs (Intel Xeon).", "r²SCAN+rVV10 relaxation in our DFT code, with the learned potential PET-MAD choosing the steps, 8 runs (144 to 162 atoms): 87 to 451 s each on 16 vCPUs (AMD EPYC, AMD EPYC 9755).", "r²SCAN+rVV10 single point in our DFT code, with a search for lower electronic states, 13 runs (144 to 160 atoms): 112 to 986 s each on 16 vCPUs (AMD EPYC, AMD EPYC 9755).", "search for the step's paths with the learned potential PET-MAD and D3(BJ) (160 atoms): 2,947 s on 16 vCPUs (Intel Xeon).", "r²SCAN+rVV10 relaxation of a molecule in our DFT code, with the learned potential PET-MAD choosing the steps (16 atoms): 36 s on 8 vCPUs (AMD EPYC).", "r²SCAN+rVV10 single point of a molecule in our DFT code, with a search for lower electronic states (16 atoms): 24 s on 8 vCPUs (AMD EPYC).", "r²SCAN+rVV10 search for saddles and their ends in our DFT code, with the learned potential PET-MAD choosing the steps, 2 runs (160 atoms): 1,509 to 1,655 s each on 16 vCPUs (AMD EPYC, AMD EPYC 9755).", "rev-vdW-DF2 single point of a molecule in our DFT code, with a search for lower electronic states (16 atoms): 18 s on 8 vCPUs (AMD EPYC).", "RPBE single point of a molecule in our DFT code, with a search for lower electronic states (16 atoms): 15 s on 8 vCPUs (AMD EPYC).", "HSE06-D3(BJ) single point of a molecule in our DFT code, with a search for lower electronic states (16 atoms): 27 s on 8 vCPUs (AMD EPYC).", "rev-vdW-DF2 single point in our DFT code, with a search for lower electronic states (144 atoms): 62 s on 16 vCPUs (AMD EPYC).", "RPBE single point in our DFT code, with a search for lower electronic states (144 atoms): 46 s on 16 vCPUs (AMD EPYC).", "HSE06-D3(BJ) single point in our DFT code, with a search for lower electronic states (144 atoms): 23 s on one H200.", "rev-vdW-DF2 single points on 3 structures in our DFT code, with a search for lower electronic states, 2 runs (160 atoms): 478 to 723 s each on 16 vCPUs (AMD EPYC, AMD EPYC 9755).", "RPBE single points on 3 structures in our DFT code, with a search for lower electronic states, 2 runs (160 atoms): 358 to 625 s each on 16 vCPUs (AMD EPYC, AMD EPYC 9755).", "HSE06-D3(BJ) single points on 3 structures in our DFT code, with a search for lower electronic states (160 atoms): 71 s on one H200.", "r²SCAN+rVV10 force constants by finite differences in our DFT code, 7 runs (144 to 160 atoms): 535 to 6,929 s each on 16 vCPUs (AMD EPYC, AMD EPYC 9755).", "r²SCAN+rVV10 force constants by finite differences in our DFT code (16 atoms): 74 s on 8 vCPUs (AMD EPYC).", "search for paths from the adsorbed complex with the learned potential PET-MAD and D3(BJ) (160 atoms): 2,378 s on 8 vCPUs (AMD EPYC 9755).", "r²SCAN+rVV10 search for a saddle in our DFT code, with the learned potential PET-MAD choosing the steps, 2 runs (160 atoms): 394 to 597 s each on 16 vCPUs (AMD EPYC 9755).", "HSE06-D3(BJ) single points on 3 structures in our DFT code, with a search for lower electronic states (160 atoms): 74 s on one H100."]}